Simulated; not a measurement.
{"material": "amorphous SiO₂/largely crystalline HfO₂ with an oxide layer of 50% Mo and 50% Ti", "family": "dipole layers between amorphous silica and largely crystalline hafnia", "design": {"dopant": "Mo", "codopant": "Ti", "share": 50}, "added_cations_1e14_per_cm2": {"Mo": 3.63, "Ti": 3.63}, "method": "Learned potentials made this structure. NEP89 quenched the two films, and PET-MAD relaxed them, and then, with every mass set to 25 u, melted the middle of the stack at 5000 K, held it at 3200 K for 4.5 ps, cooled it to 1400 K in 9 ps and then to 100 K, and relaxed it. r²SCAN at 500 eV (PAW, Γ point, dipole correction) then relaxed it for up to 12 steps, towards 0.12 eV/Å. Atoms tagged 0 stayed where the potentials put them, and those tagged 2 moved as one body. The undoped stacks' and crystalline oxides' values were calculated beforehand in the DFT code, with the same PAW files. A threshold shift is the vacuum step of a blank, which is the same stack with a layer of HfO₂, less this stack's.", "check_against_measurements": "This method missed its check: for six elements, differences between mean shifts were 0.32 V off, where 0.25 was allowed and predicting no change gives 0.44. That supports a large change's direction, and not its size. The other quantities are unchecked. No measured shift was compared for Mo. Measured with Ti alone, in other stacks: about +0.25 V for 1 nm of its oxide (Maeng et al., Applied Physics Letters 96, 082905, 2010).", "limits": "There is no silicon channel, gate metal or fixed charge, and the layer was put at the interface by hand. The potentials have no explicit long-range electrostatics. PET-MAD's energies favour large dipoles more than r²SCAN's do, so it probably exaggerates differences between layers. The slab's free faces can set its gap. The melt's height is fixed by an assumed volume for each oxide, which the added thickness mostly repeats.", "note": "This is one small glass. Its step scatters from glass to glass by 0.6 to 1.2 V, depending on the layer, so only the mean of many is a prediction. A state's shares are as the DFT code divides it among the atoms, and another division would give other shares.", "zero_of_the_shifts": "The blank only adds HfO₂ to HfO₂, which should shift nothing, yet its vacuum step lies 0.26 ± 0.05 V from that of the stack with no layer, for an unknown cause. So the zero of these shifts is unsure by about that much, and those from the blank were mostly more negative than the measured ones.", "threshold_shift_of_all_cells_V": {"mean": -0.268, "standard_error": 0.067, "cells": 127, "mean_from_the_stack_with_no_layer": -0.002}, "r2SCAN": {"vacuum_step_hafnia_less_silica_eV": -1.47, "slab_gap_eV": 2.606, "highest_filled_state_shares": {"O": 0.95, "Si": 0.0, "Hf": 0.05, "Mo": 0.0, "Ti": 0.0}, "lowest_empty_state_shares": {"O": 0.34, "Si": 0.01, "Hf": 0.01, "Mo": 0.44, "Ti": 0.21}, "threshold_shift_V": -0.175, "largest_force_left_eV_per_angstrom": 0.218, "dopants": {"Mo": {"effective_coordination_number": 4.02, "oxygen_bond_angstrom": 1.79, "share_of_its_oxygens_on_Si": 0.24, "share_of_its_oxygens_on_Hf": 0.24}, "Ti": {"effective_coordination_number": 4.13, "oxygen_bond_angstrom": 1.858, "share_of_its_oxygens_on_Si": 0.31, "share_of_its_oxygens_on_Hf": 0.25}}, "Si_O_Si_bridges": 43, "oxygens_on_one_Si": 10, "O_O_bonds": 0}, "structure_from_the_learned_potentials": {"cell_angstrom": [10.5, 10.5, 30.0], "elements": "O Si Si O O Si Si O O Si O O Si O O O O O Si O O O O O O O O O Si O O Si O O O Si Si O O O Si O O O Si O O Si O O Si Si Si O Si O O O O Si O O Si Si Si O Si Si O O O O O O Hf O Hf Hf O O O O Hf Hf O Hf O O O O O O Hf Hf O O Hf Hf O O Hf O O Hf Hf O O O O Hf Hf O O Hf O O Hf O O O O O Hf O O Hf O Hf O Hf O O O O Hf O O O Hf O O O O Hf O O O Mo O O O Ti Mo O O O O O O O Ti O O O O Ti Mo O Mo O Ti O", "tags": "0111010000010110100011110101010100000000111101111010001110010101110110011122112221212211122212112211221222211112112111221212121112222212112211211111111111111111111111111111", "positions_angstrom": [[0.079, 10.281, 7.746], [4.484, 7.268, 12.7], [5.694, 5.981, 10.229], [0.906, 3.761, 9.912], [1.404, 2.57, 7.543], [6.847, 3.156, 9.218], [5.028, 10.358, 7.111], [2.867, 2.865, 5.433], [10.083, 4.404, 7.766], [9.795, 4.608, 6.155], [2.537, 8.238, 8.515], [8.289, 2.862, 9.878], [1.362, 2.436, 5.921], [8.355, 7.966, 11.448], [4.097, 0.503, 10.925], [9.0, 10.304, 5.587], [6.47, 7.351, 9.72], [5.268, 10.115, 8.69], [1.043, 3.939, 8.342], [8.203, 4.44, 5.804], [8.409, 9.232, 9.154], [5.224, 7.552, 14.117], [9.914, 3.053, 11.831], [1.827, 6.624, 10.396], [4.459, 1.349, 6.807], [8.107, 1.243, 12.142], [0.972, 0.906, 5.531], [5.215, 0.788, 13.255], [0.024, 10.211, 6.109], [1.264, 4.844, 12.249], [4.045, 9.175, 6.578], [3.804, 3.492, 15.706], [6.815, 3.069, 7.587], [0.403, 8.743, 5.588], [2.076, 5.134, 7.948], [9.358, 0.05, 8.799], [3.682, 5.298, 8.17], [0.218, 3.483, 5.394], [10.279, 6.094, 5.705], [7.656, 1.917, 5.468], [6.188, 8.554, 15.07], [0.412, 7.318, 12.516], [5.428, 6.3, 11.81], [3.596, 0.21, 17.275], [0.621, 7.326, 6.328], [4.212, 5.577, 9.67], [3.016, 6.637, 12.903], [5.462, 0.405, 10.073], [6.527, 9.882, 10.856], [2.228, 7.192, 6.117], [9.835, 7.335, 11.281], [4.264, 2.882, 6.279], [7.805, 0.562, 6.333], [8.265, 0.832, 7.878], [9.011, 1.976, 11.012], [5.923, 1.941, 9.808], [6.525, 4.644, 9.818], [6.435, 10.212, 6.328], [4.238, 3.925, 7.536], [1.694, 6.394, 12.041], [4.31, 6.599, 7.416], [0.092, 8.336, 10.201], [3.308, 7.849, 7.126], [0.128, 4.372, 11.201], [1.195, 7.639, 9.223], [9.802, 0.838, 10.139], [7.058, 3.302, 6.016], [7.407, 8.599, 10.255], [4.156, 8.702, 11.957], [5.545, 3.432, 5.399], [0.199, 7.421, 7.912], [7.312, 5.041, 14.359], [9.745, 7.318, 20.923], [4.286, 5.572, 19.053], [4.213, 3.803, 23.08], [0.331, 3.806, 24.554], [5.985, 9.017, 20.494], [3.32, 7.466, 19.095], [5.628, 5.558, 22.597], [3.099, 5.553, 22.792], [2.773, 0.302, 24.603], [7.041, 1.112, 17.703], [6.876, 2.052, 24.18], [0.661, 5.671, 20.509], [8.35, 5.553, 22.792], [6.877, 9.051, 24.18], [7.472, 1.474, 14.892], [1.599, 6.408, 18.274], [4.931, 2.297, 15.917], [8.022, 7.301, 24.604], [5.582, 3.806, 24.552], [5.626, 2.056, 22.595], [3.335, 3.642, 19.065], [1.628, 9.05, 24.182], [7.018, 3.595, 20.375], [9.762, 3.838, 20.956], [1.627, 5.552, 24.183], [4.214, 7.303, 23.081], [9.724, 0.273, 20.905], [6.406, 4.627, 16.867], [1.627, 2.052, 24.18], [0.332, 0.306, 24.554], [8.691, 3.348, 17.064], [9.464, 3.803, 23.08], [9.464, 7.304, 23.08], [0.331, 7.307, 24.556], [0.377, 2.056, 22.597], [2.036, 9.165, 18.906], [7.046, 0.405, 20.47], [8.547, 0.143, 19.054], [5.822, 5.582, 20.423], [3.1, 9.052, 22.792], [9.415, 0.504, 16.966], [8.502, 7.307, 19.224], [8.023, 0.301, 24.603], [1.772, 4.033, 20.311], [8.602, 3.95, 19.179], [4.504, 3.724, 20.897], [2.772, 7.3, 24.605], [3.099, 2.054, 22.791], [7.038, 7.284, 20.763], [8.349, 9.053, 22.792], [3.184, 0.286, 19.353], [2.773, 3.802, 24.606], [9.831, 5.508, 19.024], [9.463, 0.304, 23.079], [1.73, 0.311, 20.832], [5.82, 2.003, 20.548], [9.314, 7.18, 17.181], [4.212, 0.303, 23.079], [5.581, 0.307, 24.553], [0.378, 5.557, 22.598], [8.349, 2.054, 22.79], [5.581, 7.306, 24.556], [0.668, 9.078, 20.489], [0.378, 9.056, 22.596], [1.857, 7.303, 20.649], [4.54, 7.303, 20.908], [6.878, 5.552, 24.182], [5.628, 9.056, 22.597], [4.479, 0.364, 20.988], [7.312, 5.623, 18.987], [8.023, 3.802, 24.605], [0.557, 2.048, 20.461], [7.214, 9.279, 13.987], [5.58, 9.819, 15.872], [3.173, 3.881, 17.118], [0.532, 6.897, 16.838], [9.708, 5.714, 10.869], [3.429, 9.549, 14.289], [9.508, 2.058, 19.137], [7.053, 0.491, 13.425], [6.17, 5.564, 15.491], [10.118, 2.215, 14.923], [2.651, 2.957, 14.692], [2.038, 1.976, 19.013], [4.577, 9.115, 19.127], [2.18, 0.784, 12.795], [4.675, 1.953, 18.847], [4.514, 4.797, 14.983], [5.373, 0.897, 16.954], [0.63, 5.681, 15.671], [1.171, 8.427, 16.111], [9.826, 9.053, 19.004], [7.327, 8.95, 18.882], [1.418, 1.684, 14.412], [3.72, 10.382, 12.728], [1.668, 0.458, 15.505], [8.817, 1.883, 16.108], [3.58, 7.915, 16.982], [2.878, 9.307, 16.218], [6.696, 7.35, 16.027]]}, "structure_after_r2SCAN": {"cell_angstrom": [10.5, 10.5, 30.0], "elements": "O Si Si O O Si Si O O Si O O Si O O O O O Si O O O O O O O O O Si O O Si O O O Si Si O O O Si O O O Si O O Si O O Si Si Si O Si O O O O Si O O Si Si Si O Si Si O O O O O O Hf O Hf Hf O O O O Hf Hf O Hf O O O O O O Hf Hf O O Hf Hf O O Hf O O Hf Hf O O O O Hf Hf O O Hf O O Hf O O O O O Hf O O Hf O Hf O Hf O O O O Hf O O O Hf O O O O Hf O O O Mo O O O Ti Mo O O O O O O O Ti O O O O Ti Mo O Mo O Ti O", "tags": "0111010000010110100011110101010100000000111101111010001110010101110110011122112221212211122212112211221222211112112111221212121112222212112211211111111111111111111111111111", "positions_angstrom": [[0.079, 10.281, 7.746], [4.584, 7.271, 12.709], [5.721, 5.975, 10.203], [0.951, 3.754, 9.909], [1.404, 2.57, 7.543], [6.878, 3.148, 9.217], [5.028, 10.358, 7.111], [2.867, 2.865, 5.433], [10.083, 4.404, 7.766], [9.795, 4.608, 6.155], [2.537, 8.238, 8.515], [8.335, 2.886, 9.852], [1.362, 2.436, 5.921], [8.387, 7.896, 11.394], [4.18, 0.486, 10.958], [9.0, 10.304, 5.587], [6.492, 7.335, 9.676], [5.268, 10.115, 8.69], [1.043, 3.939, 8.342], [8.203, 4.44, 5.804], [8.455, 9.202, 9.118], [5.484, 7.584, 14.052], [9.956, 3.057, 11.82], [1.884, 6.642, 10.4], [4.459, 1.349, 6.807], [8.113, 1.261, 12.084], [0.972, 0.906, 5.531], [5.422, 0.882, 13.187], [0.024, 10.211, 6.109], [1.353, 4.844, 12.239], [4.045, 9.175, 6.578], [4.307, 3.669, 15.448], [6.815, 3.069, 7.587], [0.403, 8.743, 5.588], [2.076, 5.134, 7.948], [9.358, 0.05, 8.799], [3.682, 5.298, 8.17], [0.218, 3.483, 5.394], [10.279, 6.094, 5.705], [7.656, 1.917, 5.468], [6.58, 8.643, 14.801], [0.464, 7.299, 12.518], [5.479, 6.287, 11.788], [4.331, 0.424, 17.013], [0.621, 7.326, 6.328], [4.23, 5.573, 9.663], [3.097, 6.665, 12.913], [5.519, 0.387, 10.072], [6.591, 9.85, 10.793], [2.228, 7.192, 6.117], [9.883, 7.308, 11.283], [4.264, 2.882, 6.279], [7.805, 0.562, 6.333], [8.265, 0.832, 7.878], [9.048, 1.999, 10.991], [5.978, 1.922, 9.803], [6.536, 4.632, 9.798], [6.435, 10.212, 6.328], [4.238, 3.925, 7.536], [1.768, 6.403, 12.045], [4.31, 6.599, 7.416], [0.13, 8.331, 10.213], [3.308, 7.849, 7.126], [0.198, 4.361, 11.213], [1.207, 7.632, 9.224], [9.822, 0.843, 10.125], [7.058, 3.302, 6.016], [7.451, 8.566, 10.218], [4.276, 8.715, 12.01], [5.545, 3.432, 5.399], [0.199, 7.421, 7.912], [7.798, 5.188, 14.144], [10.455, 7.533, 20.625], [5.017, 5.821, 18.79], [4.942, 4.071, 22.802], [1.06, 4.074, 24.276], [6.656, 9.291, 20.237], [4.02, 7.65, 18.854], [6.358, 5.826, 22.319], [3.828, 5.821, 22.514], [3.502, 0.57, 24.325], [7.654, 1.407, 17.49], [7.606, 2.32, 23.902], [1.398, 5.951, 20.191], [9.08, 5.821, 22.514], [7.607, 9.32, 23.903], [7.901, 1.655, 14.809], [2.327, 6.486, 18.202], [5.478, 2.527, 15.643], [8.752, 7.569, 24.326], [6.311, 4.074, 24.274], [6.355, 2.324, 22.317], [4.009, 3.921, 18.808], [2.357, 9.318, 23.904], [7.736, 3.827, 20.093], [10.478, 4.161, 20.64], [2.357, 5.82, 23.905], [4.944, 7.571, 22.804], [10.434, 0.528, 20.628], [6.831, 4.827, 16.636], [2.357, 2.32, 23.902], [1.061, 0.574, 24.276], [9.176, 3.588, 16.86], [10.194, 4.071, 22.802], [10.193, 7.572, 22.803], [1.06, 7.575, 24.278], [1.106, 2.325, 22.319], [2.682, 9.447, 18.408], [7.736, 0.671, 20.229], [9.235, 0.401, 18.82], [6.533, 5.824, 20.17], [3.829, 9.32, 22.514], [9.941, 0.661, 16.782], [9.133, 7.595, 18.964], [8.752, 0.57, 24.325], [2.484, 4.269, 20.121], [9.29, 4.202, 18.895], [5.226, 4.002, 20.628], [3.502, 7.568, 24.327], [3.828, 2.323, 22.513], [7.717, 7.56, 20.501], [9.079, 9.322, 22.514], [3.9, 0.575, 19.051], [3.503, 4.07, 24.328], [10.583, 5.764, 18.624], [10.192, 0.572, 22.801], [2.438, 0.528, 20.495], [6.511, 2.266, 20.268], [9.785, 7.356, 16.94], [4.942, 0.572, 22.802], [6.31, 0.575, 24.275], [1.108, 5.825, 22.32], [9.079, 2.322, 22.512], [6.31, 7.574, 24.278], [1.352, 9.339, 20.201], [1.107, 9.324, 22.318], [2.57, 7.655, 20.403], [5.247, 7.53, 20.647], [7.607, 5.82, 23.904], [6.357, 9.324, 22.32], [5.176, 0.646, 20.708], [8.021, 5.866, 18.744], [8.753, 4.07, 24.327], [1.269, 2.328, 20.182], [7.506, 9.255, 13.582], [6.285, 10.092, 15.48], [3.777, 4.138, 16.878], [0.968, 6.75, 16.832], [9.783, 5.694, 10.865], [3.79, 9.665, 14.395], [10.225, 2.319, 18.878], [7.212, 0.546, 13.484], [6.625, 5.729, 15.229], [10.55, 2.343, 14.791], [3.109, 3.022, 14.574], [2.713, 2.251, 18.738], [5.199, 9.357, 18.926], [2.338, 0.75, 12.893], [5.315, 2.24, 18.596], [4.983, 4.942, 14.658], [5.999, 1.132, 16.629], [0.992, 5.45, 15.763], [1.744, 8.168, 16.004], [10.492, 9.286, 18.741], [7.982, 9.235, 18.628], [1.83, 1.743, 14.481], [3.92, 10.405, 12.789], [2.032, 0.562, 15.662], [9.24, 2.049, 15.99], [4.262, 8.098, 16.795], [3.16, 9.397, 16.414], [7.183, 7.51, 15.772]]}, "run_times": ["melt and quench of 2 cells with the learned potential PET-MAD, 64 runs (172 atoms): 2,129 to 6,232 s each on 4 vCPUs (AMD EPYC, Intel Xeon).", "r²SCAN relaxation, 128 runs (172 atoms): 163 to 1,168 s each on 16 vCPUs (AMD EPYC, Intel Xeon).", "HSE06 single point, 4 runs (172 atoms): 788 to 1,011 s each on 16 vCPUs (AMD EPYC)."]}